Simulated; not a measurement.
{"material": "amorphous SiO₂/largely crystalline HfO₂ with an oxide layer of 75% Na and 25% Ti", "family": "dipole layers between amorphous silica and largely crystalline hafnia", "design": {"dopant": "Ti", "codopant": "Na", "share": 75}, "added_cations_1e14_per_cm2": {"Na": 5.44, "Ti": 1.81}, "method": "Learned potentials made this structure. NEP89 quenched the two films, and PET-MAD relaxed them, and then, with every mass set to 25 u, melted the middle of the stack at 5000 K, held it at 3200 K for 4.5 ps, cooled it to 1400 K in 9 ps and then to 100 K, and relaxed it. r²SCAN at 500 eV (PAW, Γ point, dipole correction) then relaxed it for up to 12 steps, towards 0.12 eV/Å. Atoms tagged 0 stayed where the potentials put them, and those tagged 2 moved as one body. The undoped stacks' and crystalline oxides' values were calculated beforehand in the DFT code, with the same PAW files. A threshold shift is the vacuum step of a blank, which is the same stack with a layer of HfO₂, less this stack's.", "check_against_measurements": "This method missed its check: for six elements, differences between mean shifts were 0.32 V off, where 0.25 was allowed and predicting no change gives 0.44. That supports a large change's direction, and not its size. The other quantities are unchecked. No measured shift was compared for Na. Measured with Ti alone, in other stacks: about +0.25 V for 1 nm of its oxide (Maeng et al., Applied Physics Letters 96, 082905, 2010).", "limits": "There is no silicon channel, gate metal or fixed charge, and the layer was put at the interface by hand. The potentials have no explicit long-range electrostatics. PET-MAD's energies favour large dipoles more than r²SCAN's do, so it probably exaggerates differences between layers. The slab's free faces can set its gap. The melt's height is fixed by an assumed volume for each oxide, which the added thickness mostly repeats.", "note": "This is one small glass. Its step scatters from glass to glass by 0.6 to 1.2 V, depending on the layer, so only the mean of many is a prediction. A state's shares are as the DFT code divides it among the atoms, and another division would give other shares.", "zero_of_the_shifts": "The blank only adds HfO₂ to HfO₂, which should shift nothing, yet its vacuum step lies 0.26 ± 0.05 V from that of the stack with no layer, for an unknown cause. So the zero of these shifts is unsure by about that much, and those from the blank were mostly more negative than the measured ones.", "threshold_shift_of_all_cells_V": {"mean": -1.309, "standard_error": 0.075, "cells": 128, "mean_from_the_stack_with_no_layer": -1.045}, "r2SCAN": {"vacuum_step_hafnia_less_silica_eV": 0.789, "slab_gap_eV": 3.085, "highest_filled_state_shares": {"Si": 0.0, "O": 0.94, "Hf": 0.05, "Na": 0.0, "Ti": 0.0}, "lowest_empty_state_shares": {"Si": 0.24, "O": 0.69, "Hf": 0.0, "Na": 0.07, "Ti": 0.0}, "threshold_shift_V": -2.207, "largest_force_left_eV_per_angstrom": 0.087, "dopants": {"Na": {"effective_coordination_number": 4.53, "oxygen_bond_angstrom": 2.426, "share_of_its_oxygens_on_Si": 0.69, "share_of_its_oxygens_on_Hf": 0.52}, "Ti": {"effective_coordination_number": 4.4, "oxygen_bond_angstrom": 1.868, "share_of_its_oxygens_on_Si": 0.11, "share_of_its_oxygens_on_Hf": 0.89}}, "Si_O_Si_bridges": 43, "oxygens_on_one_Si": 10, "O_O_bonds": 0}, "structure_from_the_learned_potentials": {"cell_angstrom": [10.5, 10.5, 28.0], "elements": "Si O O Si Si Si Si O O Si Si O Si O O O O O O Si O O Si O O O O Si O Si O Si O O O O O O Si O O O Si O Si O Si Si O Si O Si Si O O Si O O O O O O O Si O Si O O O O O O O O O Hf Hf Hf O O O Hf O Hf O Hf O Hf Hf Hf O O O Hf O O Hf Hf O O Hf Hf O O O Hf O O Hf O O Hf O O O O O Hf Hf O O Hf O O Hf O O Hf Hf O O O O O O O O O O O Hf O O O O O O Na O Na O Na O Na Na Ti Na O Ti", "tags": "000110000011010101110110011001011111011101001111100011011110010010101010121212222212222122112112112121211122111211212122112212222111211211211122111111111111111", "positions_angstrom": [[0.76, 0.581, 5.798], [4.452, 4.374, 7.964], [8.65, 3.185, 6.687], [4.879, 4.304, 11.794], [9.629, 4.924, 10.406], [4.683, 7.5, 6.498], [5.706, 1.906, 5.891], [0.191, 9.733, 6.505], [2.17, 0.05, 5.146], [8.631, 1.666, 6.098], [5.878, 7.002, 10.415], [4.332, 7.428, 10.21], [9.533, 9.768, 7.647], [9.814, 6.015, 13.193], [4.379, 6.017, 5.885], [0.286, 4.341, 11.349], [1.183, 1.844, 6.723], [1.91, 0.09, 10.675], [8.202, 4.482, 11.037], [8.736, 0.783, 12.334], [5.341, 3.475, 5.626], [5.825, 10.236, 9.271], [7.537, 3.697, 12.36], [3.704, 10.429, 7.401], [3.813, 7.754, 7.853], [4.609, 10.372, 11.542], [9.928, 6.548, 10.241], [9.352, 4.511, 7.291], [2.787, 3.875, 5.987], [0.662, 5.307, 12.663], [4.206, 8.718, 5.507], [6.337, 4.763, 18.034], [10.319, 9.961, 9.029], [8.318, 2.298, 12.663], [9.337, 10.474, 13.571], [7.302, 0.164, 11.648], [7.197, 1.58, 5.348], [6.489, 8.351, 11.108], [3.225, 4.315, 9.085], [5.713, 5.705, 11.367], [8.646, 0.603, 7.34], [3.875, 4.04, 10.511], [1.56, 3.396, 6.935], [2.054, 3.38, 8.48], [3.103, 7.264, 9.198], [4.2, 4.189, 13.215], [0.709, 7.419, 10.813], [3.3, 0.842, 11.087], [1.756, 7.997, 9.684], [7.62, 7.162, 7.646], [9.89, 1.242, 5.105], [4.726, 0.668, 8.431], [6.052, 9.93, 10.889], [3.036, 1.829, 12.303], [8.622, 8.436, 7.643], [0.341, 10.219, 10.539], [6.89, 6.722, 9.108], [3.88, 1.401, 9.614], [1.52, 4.424, 13.648], [9.582, 4.357, 8.887], [0.354, 4.46, 6.656], [0.058, 8.815, 11.357], [4.675, 0.869, 5.171], [4.265, 4.461, 6.34], [9.857, 0.836, 11.146], [3.661, 10.243, 5.776], [2.553, 5.766, 9.045], [8.454, 5.859, 7.062], [1.505, 6.548, 11.904], [5.608, 1.663, 7.508], [6.094, 3.184, 11.582], [6.298, 7.531, 6.759], [9.183, 2.056, 16.898], [6.57, 1.637, 22.893], [7.947, 8.982, 19.184], [5.132, 1.636, 21.367], [0.593, 10.078, 14.855], [10.387, 5.132, 21.363], [6.244, 10.385, 21.08], [9.015, 5.13, 22.831], [3.718, 6.892, 20.888], [10.382, 1.636, 21.364], [10.205, 5.506, 15.807], [5.129, 8.638, 21.373], [3.716, 10.389, 20.885], [7.717, 10.385, 22.465], [8.976, 3.376, 20.88], [1.634, 7.345, 19.088], [7.72, 6.884, 22.465], [7.72, 3.381, 22.463], [7.684, 7.446, 14.465], [0.202, 3.672, 18.073], [3.758, 8.641, 22.845], [1.093, 5.052, 17.03], [7.911, 5.185, 18.48], [8.97, 6.886, 20.88], [3.426, 0.008, 18.784], [6.388, 10.322, 18.684], [1.318, 8.636, 22.892], [0.098, 6.192, 18.566], [2.467, 6.886, 22.47], [8.651, 2.973, 18.558], [6.253, 3.384, 21.072], [5.005, 1.279, 19.308], [10.285, 1.467, 19.204], [0.77, 1.981, 16.958], [1.003, 3.384, 21.072], [6.576, 5.132, 22.893], [9.326, 10.364, 18.423], [5.905, 10.012, 14.681], [1.101, 1.618, 14.86], [2.469, 3.384, 22.466], [4.762, 10.45, 17.228], [8.971, 7.799, 16.691], [0.996, 6.886, 21.079], [5.063, 8.777, 19.265], [0.994, 10.387, 21.079], [8.596, 7.179, 18.526], [2.465, 10.387, 22.469], [9.01, 8.636, 22.835], [4.852, 8.02, 16.024], [4.678, 7.143, 17.758], [3.76, 1.636, 22.841], [3.725, 3.382, 20.884], [2.647, 2.83, 14.162], [6.245, 6.887, 21.081], [1.323, 5.133, 22.892], [10.381, 8.637, 21.365], [5.136, 5.133, 21.368], [7.552, 10.193, 16.982], [7.784, 1.215, 19.069], [0.024, 8.672, 19.225], [8.966, 10.387, 20.878], [5.283, 5.226, 19.217], [2.315, 1.403, 18.088], [6.57, 8.635, 22.895], [0.131, 8.172, 14.56], [6.684, 7.45, 17.677], [1.318, 1.639, 22.894], [6.688, 3.204, 17.785], [6.892, 8.558, 15.903], [2.123, 3.522, 16.201], [3.764, 5.135, 22.837], [9.01, 1.631, 22.838], [2.738, 8.691, 18.223], [2.57, 9.776, 14.898], [7.201, 4.439, 13.67], [5.676, 5.631, 14.61], [4.111, 1.611, 14.954], [5.544, 1.426, 13.163], [2.693, 6.102, 17.879], [7.161, 1.803, 15.915], [0.177, 10.4, 16.777], [8.511, 8.05, 12.43], [3.883, 3.217, 18.45], [4.259, 10.321, 15.417], [6.613, 3.673, 9.277], [5.468, 5.39, 16.811], [9.451, 6.899, 14.921]]}, "structure_after_r2SCAN": {"cell_angstrom": [10.5, 10.5, 28.0], "elements": "Si O O Si Si Si Si O O Si Si O Si O O O O O O Si O O Si O O O O Si O Si O Si O O O O O O Si O O O Si O Si O Si Si O Si O Si Si O O Si O O O O O O O Si O Si O O O O O O O O O Hf Hf Hf O O O Hf O Hf O Hf O Hf Hf Hf O O O Hf O O Hf Hf O O Hf Hf O O O Hf O O Hf O O Hf O O O O O Hf Hf O O Hf O O Hf O O Hf Hf O O O O O O O O O O O Hf O O O O O O Na O Na O Na O Na Na Ti Na O Ti", "tags": "000110000011010101110110011001011111011101001111100011011110010010101010121212222212222122112112112121211122111211212122112212222111211211211122111111111111111", "positions_angstrom": [[0.76, 0.581, 5.798], [4.452, 4.374, 7.964], [8.65, 3.185, 6.687], [4.919, 4.399, 11.754], [9.66, 5.018, 10.372], [4.683, 7.5, 6.498], [5.706, 1.906, 5.891], [0.191, 9.733, 6.505], [2.17, 0.05, 5.146], [8.631, 1.666, 6.098], [5.886, 7.069, 10.411], [4.325, 7.439, 10.206], [9.533, 9.768, 7.647], [9.844, 6.181, 12.979], [4.379, 6.017, 5.885], [0.347, 4.434, 11.268], [1.183, 1.844, 6.723], [1.964, 0.138, 10.626], [8.229, 4.621, 11.016], [8.784, 0.89, 12.199], [5.341, 3.475, 5.626], [5.814, 10.223, 9.234], [7.58, 3.798, 12.313], [3.704, 10.429, 7.401], [3.813, 7.754, 7.853], [4.646, 10.473, 11.513], [9.967, 6.627, 10.113], [9.352, 4.511, 7.291], [2.787, 3.875, 5.987], [0.714, 5.439, 12.564], [4.206, 8.718, 5.507], [6.406, 5.066, 17.697], [10.347, 9.993, 8.993], [8.368, 2.395, 12.519], [9.369, 10.564, 13.424], [7.371, 0.253, 11.486], [7.197, 1.58, 5.348], [6.483, 8.425, 11.089], [3.216, 4.339, 9.076], [5.762, 5.801, 11.393], [8.646, 0.603, 7.34], [3.91, 4.133, 10.485], [1.56, 3.396, 6.935], [2.054, 3.38, 8.48], [3.096, 7.277, 9.19], [4.257, 4.32, 13.174], [0.722, 7.505, 10.732], [3.33, 0.929, 11.049], [1.762, 8.067, 9.588], [7.62, 7.162, 7.646], [9.89, 1.242, 5.105], [4.726, 0.668, 8.431], [6.071, 9.999, 10.858], [3.061, 1.983, 12.184], [8.622, 8.436, 7.643], [0.395, 10.296, 10.483], [6.891, 6.761, 9.107], [3.91, 1.467, 9.572], [1.58, 4.606, 13.567], [9.582, 4.357, 8.887], [0.354, 4.46, 6.656], [0.087, 8.899, 11.29], [4.675, 0.869, 5.171], [4.265, 4.461, 6.34], [9.925, 0.951, 11.032], [3.661, 10.243, 5.776], [2.535, 5.786, 9.002], [8.454, 5.859, 7.062], [1.578, 6.646, 11.778], [5.608, 1.663, 7.508], [6.136, 3.294, 11.518], [6.298, 7.531, 6.759], [9.241, 2.28, 16.626], [6.66, 1.936, 22.556], [8.011, 9.263, 18.884], [5.222, 1.935, 21.03], [0.695, 10.255, 14.665], [10.478, 5.43, 21.026], [6.334, 10.684, 20.743], [9.105, 5.429, 22.494], [3.808, 7.19, 20.551], [10.472, 1.934, 21.027], [10.248, 5.705, 15.566], [5.22, 8.936, 21.036], [3.806, 10.688, 20.548], [7.808, 10.683, 22.128], [9.067, 3.675, 20.543], [1.711, 7.626, 18.764], [7.81, 7.182, 22.128], [7.811, 3.68, 22.126], [7.741, 7.62, 14.222], [0.236, 3.943, 17.797], [3.849, 8.94, 22.508], [1.17, 5.288, 16.767], [7.978, 5.47, 18.168], [9.06, 7.185, 20.544], [3.513, 0.27, 18.482], [6.465, 10.619, 18.369], [1.408, 8.935, 22.555], [0.18, 6.455, 18.266], [2.558, 7.185, 22.133], [8.696, 3.257, 18.258], [6.343, 3.683, 20.735], [5.078, 1.567, 18.968], [10.369, 1.746, 18.874], [0.82, 2.214, 16.762], [1.094, 3.682, 20.735], [6.666, 5.431, 22.556], [9.384, 10.638, 18.14], [6.005, 10.212, 14.358], [1.157, 1.793, 14.654], [2.559, 3.682, 22.129], [4.841, 10.704, 16.923], [9.051, 8.083, 16.413], [1.087, 7.184, 20.742], [5.143, 9.063, 18.941], [1.085, 10.686, 20.742], [8.66, 7.455, 18.264], [2.555, 10.686, 22.132], [9.101, 8.935, 22.499], [4.927, 8.326, 15.746], [4.741, 7.423, 17.491], [3.85, 1.935, 22.504], [3.816, 3.681, 20.547], [2.727, 2.996, 14.078], [6.335, 7.186, 20.745], [1.414, 5.432, 22.555], [10.472, 8.935, 21.028], [5.226, 5.432, 21.032], [7.633, 10.471, 16.676], [7.846, 1.508, 18.776], [0.096, 8.942, 18.897], [9.057, 10.685, 20.541], [5.359, 5.552, 18.879], [2.38, 1.662, 17.868], [6.661, 8.934, 22.558], [0.251, 8.336, 14.324], [6.762, 7.719, 17.387], [1.408, 1.938, 22.557], [6.741, 3.503, 17.465], [6.992, 8.812, 15.629], [2.222, 3.713, 16.029], [3.854, 5.434, 22.5], [9.1, 1.929, 22.501], [2.843, 8.942, 17.894], [2.649, 9.937, 14.605], [7.237, 4.425, 13.678], [5.803, 5.936, 14.32], [4.178, 1.751, 14.758], [5.621, 1.595, 13.048], [2.769, 6.363, 17.57], [7.238, 2.176, 15.595], [0.287, 10.608, 16.557], [8.57, 8.31, 12.298], [3.98, 3.483, 18.122], [4.358, 10.431, 15.148], [6.645, 3.68, 9.275], [5.536, 5.693, 16.48], [9.522, 7.124, 14.725]]}, "run_times": ["melt and quench of 2 cells with the learned potential PET-MAD, 64 runs (159 atoms): 2,550 to 6,234 s each on 4 vCPUs (AMD EPYC, Intel Xeon).", "r²SCAN relaxation, 128 runs (159 atoms): 99 to 938 s each on 16 vCPUs (AMD EPYC, Intel Xeon).", "HSE06 single point, 4 runs (159 atoms): 542 to 815 s each on 16 vCPUs (AMD EPYC, Intel Xeon)."]}